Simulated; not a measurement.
{"formula": "Sr2PtSi3", "space_group": "P6/mmm", "property": "Bader charges", "method": {"name": "r²SCAN, with Bader's analysis of the density", "program": "our DFT code", "known_error": "In our tests on over 100 crystals, our DFT code's and VASP's mean charges of an element differed by 0.01 e in the median, and by about 0.3 e at most, in perchlorates, where our DFT code's match a calculation with all the electrons."}, "notes": ["Sites are numbered by element in the order of the structure's list, and are given only where an element's atoms differ by 0.05 e or more.", "A Bader charge is not an oxidation state: in a salt it's usually smaller, and in an alloy it also counts how the atoms share the space.", "Our own script averages the atoms' charges, and gives any maximum of the density on a bond between two like atoms of a non-metal or metalloid to those atoms.", "Electrons between the atoms, as in an electride, count as an atom's unless the density has a maximum there.", "The values leave out spin–orbit coupling."], "values": {"mean_charges_e": {"Sr": 1.4, "Pt": -1.71, "Si": -0.37}, "charges_of_unlike_sites_e": {"Sr1": 1.36, "Sr2": 1.42}, "mean_basin_volumes_Å3": {"Sr": 18.9, "Pt": 30.7, "Si": 23.2}}, "structure": {"cell": {"a": 8.281, "c": 4.651}, "sites": [["Sr", "1a", 0, 0, 0], ["Sr", "3f", 0.5, 0, 0], ["Pt", "2d", "1/3", "2/3", 0.5], ["Si", "6m", 0.1672, 0.3344, 0.5]], "relaxed_in": "r²SCAN", "starting_structure": "a calculated one, made by putting other elements into a structure from the Materials Project or the Crystallography Open Database and relaxing it with the learned potential PET-OMat"}, "ground_state": {"method": "r²SCAN", "program": "our DFT code", "energy_above_hull_meV_per_atom": 0, "magnetic_order": "none"}, "run_times": {"this_property": ["Our DFT code, r²SCAN single point with Bader charges (12 atoms, 396 k-points): 21 s on 4 vCPUs (AMD EPYC)."]}}